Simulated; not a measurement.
{"material": "amorphous Nb₀.₇Ga₀.₃O₂.₂ on GaN", "family": "amorphous insulators on GaN and silicon carbide", "design": {"channel": "GaN", "host": "Nb", "guest": "Ga", "share": 0.3, "nitrogen": 0}, "what": "one cell of amorphous Nb₀.₇Ga₀.₃O₂.₂", "formula": "Ga9Nb21O66", "method": "Quenched from the melt with the learned potential PET-MAD, which also gave the vibrations, and relaxed with its cell in r²SCAN (our DFT code). The gap with vibrations is from one snapshot, so its difference from the gap at rest is noisy. A gap is at Γ. It passes over one filled level for every 20 anions, and up to as many empty ones that are spread over fewer than ten atoms. The number of empty levels that are passed over is 0 in r²SCAN, 0 in HSE06, and in dielectric-dependent PBE0 0 at rest and 3 in the snapshot. So those four gaps may not all end on the same level. With no empty level passed over in each, and the same filled ones, the gaps would be 3.27, 4.34, 5.25 and 4.96 eV. Our DFT code is version 0.2.0, and VASP is version 6.6.1, in our patched build r10. PET-MAD gives forces in two ways, as the gradient of its energy and by a quicker direct prediction, which needn't agree with it. This cell was quenched with the gradient, and the glasses in the method's own check against measurements with the direct forces. The optical permittivity is from r²SCAN in VASP.", "check_against_measurements": {"summary": "Barriers for holes were compared with 18 photoemission values from three groups, mostly of simple oxides on GaN. A change of insulator within one group's values was 0.63 eV off, against 1.03 eV for predicting no change, but among the metal oxides alone it was hardly better than predicting no change. Barriers for electrons failed the same check (1.6 eV off, no better than no change), and oxynitrides, the interface's own dipole and the other properties are unchecked.", "properties": {"barrier for holes": {"bar": "missed, with an error in a change of 0.63 eV, where 0.5 was allowed and predicting no change gives 1.03", "least_change_taken_as_resolved": "0.65 eV"}}, "failed": {"barrier for electrons": "an error in a change of 1.63 eV, against a bar of 0.50 and 1.60 for predicting no change"}}, "known_limit": "Against 12 measured cases on GaN and SiC, ten of this method's conduction edges were within about 0.8 eV, as often high as low. MgO's was about 3 eV too low, and that of an oxide of Al and Ti 1.5 eV too high. So a change in the barrier for electrons between insulators was no better than predicting none.", "caveats": ["By our own rule, a cell is partly crystallised if its cations' strongest Bragg peak is over half a perfect crystal's. Glassy ones have 0.15 to 0.4 of it, and some lie between.", "The hybrid's gaps of these glasses can miss those of real films by about 2 eV either way. Silica's is 9.9 eV against a measured 8.9 (Afanas'ev and Stesmans, 2000), and MgO's barriers on GaN are 2.3 eV for holes and 0.1 for electrons, against a measured 1.2 and 2.8 (Supardan and colleagues, 2019)."], "quench_ps": 13.8, "partly_crystallised": false, "density_g_cm3": 4.104, "optical_permittivity_zz": 3.768, "gap_ev": {"r2scan": 3.273, "hse06": 4.337, "dielectric_dependent_pbe0": 5.247, "dielectric_dependent_pbe0_with_vibrations": null}, "cations": {"Ga": {"anions_around": 4.222, "median_bond_angstrom": 1.863}, "Nb": {"anions_around": 5.524, "median_bond_angstrom": 1.958}}, "largest_force_left_ev_angstrom": 0.047, "structure_from_learned_potential": {"lattice_angstrom": [[11.487, 0.0, 0.0], [0.0, 11.487, 0.0], [0.0, 0.0, 11.487]], "sites_fractional": [["O", 0.6653, 0.8266, 0.2602], ["Nb", 0.2993, 0.7716, 0.44], ["O", 0.816, 0.3279, 0.8484], ["O", 0.9847, 0.3286, 0.4386], ["Nb", 0.1635, 0.7884, 0.7583], ["Nb", 0.5755, 0.0619, 0.8148], ["O", 0.0076, 0.7399, 0.7594], ["O", 0.3883, 0.3767, 0.8423], ["O", 0.1165, 0.5014, 0.4997], ["O", 0.0881, 0.0832, 0.4039], ["Nb", 0.1698, 0.0236, 0.0142], ["O", 0.833, 0.1749, 0.0569], ["Nb", 0.2308, 0.0782, 0.475], ["O", 0.8077, 0.1291, 0.4541], ["O", 0.7522, 0.8381, 0.5546], ["Ga", 0.9581, 0.1655, 0.4418], ["Nb", 0.8074, 0.1765, 0.9026], ["O", 0.9902, 0.4254, 0.7019], ["Nb", 0.6689, 0.6444, 0.8056], ["O", 0.773, 0.7734, 0.7925], ["O", 0.215, 0.4379, 0.6813], ["Ga", 0.8302, 0.3993, 0.7087], ["O", 0.4933, 0.9722, 0.9187], ["O", 0.7316, 0.5797, 0.9658], ["O", 0.5756, 0.6945, 0.6803], ["O", 0.9398, 0.5232, 0.3453], ["O", 0.8474, 0.9802, 0.245], ["O", 0.9361, 0.7598, 0.3396], ["O", 0.4072, 0.7569, 0.315], ["O", 0.9502, 0.9519, 0.6675], ["Ga", 0.3938, 0.8501, 0.9363], ["O", 0.1719, 0.6908, 0.3809], ["O", 0.5454, 0.4157, 0.0306], ["O", 0.5256, 0.6225, 0.894], ["O", 0.3718, 0.1731, 0.5752], ["O", 0.1415, 0.407, 0.2298], ["O", 0.9017, 0.4426, 0.1365], ["O", 0.4473, 0.8326, 0.533], ["O", 0.2547, 0.885, 0.0026], ["Nb", 0.6008, 0.9007, 0.5495], ["Ga", 0.3793, 0.1246, 0.202], ["Ga", 0.2788, 0.5026, 0.5364], ["O", 0.3632, 0.1213, 0.3699], ["O", 0.9576, 0.2177, 0.2537], ["O", 0.9776, 0.5682, 0.9237], ["Nb", 0.514, 0.8226, 0.2066], ["O", 0.7429, 0.5298, 0.7273], ["Nb", 0.3398, 0.2862, 0.7076], ["Nb", 0.9904, 0.3811, 0.2666], ["O", 0.4226, 0.1941, 0.056], ["O", 0.4617, 0.7658, 0.0548], ["O", 0.6016, 0.0351, 0.4751], ["O", 0.2577, 0.9235, 0.4153], ["O", 0.6441, 0.1547, 0.6744], ["O", 0.4647, 0.9751, 0.1981], ["Nb", 0.8822, 0.8119, 0.6678], ["Ga", 0.3024, 0.4307, 0.2348], ["O", 0.4025, 0.3847, 0.5873], ["O", 0.7303, 0.0312, 0.8602], ["O", 0.1794, 0.2388, 0.7101], ["Ga", 0.4255, 0.7325, 0.6674], ["O", 0.2098, 0.2731, 0.4792], ["O", 0.194, 0.7903, 0.6044], ["O", 0.2345, 0.0908, 0.1438], ["O", 0.5683, 0.9396, 0.701], ["O", 0.3501, 0.8025, 0.7879], ["Ga", 0.8302, 0.8276, 0.2376], ["O", 0.1894, 0.0301, 0.6232], ["O", 0.1989, 0.6365, 0.8275], ["O", 0.3424, 0.4505, 0.3922], ["O", 0.8668, 0.7174, 0.1206], ["O", 0.5772, 0.6296, 0.1764], ["O", 0.947, 0.1281, 0.8297], ["Nb", 0.0105, 0.6467, 0.4228], ["O", 0.5617, 0.2748, 0.4364], ["Nb", 0.0908, 0.3415, 0.5781], ["O", 0.1222, 0.9372, 0.8215], ["Nb", 0.0844, 0.0897, 0.7465], ["O", 0.6253, 0.2105, 0.9113], ["O", 0.1732, 0.1308, 0.8894], ["O", 0.154, 0.4046, 0.9243], ["O", 0.4384, 0.1749, 0.7994], ["Nb", 0.6854, 0.2034, 0.5288], ["Nb", 0.399, 0.284, 0.4335], ["Nb", 0.4842, 0.2879, 0.948], ["Nb", 0.104, 0.501, 0.8236], ["O", 0.7686, 0.3321, 0.5795], ["Ga", 0.9175, 0.0876, 0.1629], ["O", 0.3525, 0.529, 0.1218], ["O", 0.0199, 0.0105, 0.0657], ["O", 0.3807, 0.2906, 0.2567], ["O", 0.9378, 0.6886, 0.5602], ["Nb", 0.8697, 0.5782, 0.0425], ["O", 0.3497, 0.6424, 0.5558], ["Nb", 0.496, 0.5756, 0.0569], ["O", 0.0071, 0.1905, 0.6064]]}, "structure_after_r2scan": {"lattice_angstrom": [[11.548, 0.178, 0.159], [0.178, 11.342, 0.017], [0.159, 0.017, 11.232]], "sites_fractional": [["O", 0.6495, 0.8211, 0.3266], ["Nb", 0.2913, 0.7739, 0.441], ["O", 0.8164, 0.3149, 0.841], ["O", 0.9915, 0.3333, 0.4381], ["Nb", 0.1648, 0.7893, 0.7593], ["Nb", 0.5776, 0.0472, 0.7907], ["O", 0.0144, 0.7291, 0.7582], ["O", 0.3793, 0.3724, 0.8535], ["O", 0.1204, 0.5093, 0.5018], ["O", 0.096, 0.092, 0.4111], ["Nb", 0.169, 0.0132, 0.0252], ["O", 0.8179, 0.1637, 0.0574], ["Nb", 0.2386, 0.0836, 0.4803], ["O", 0.8195, 0.1294, 0.4468], ["O", 0.7635, 0.8548, 0.5538], ["Ga", 0.9649, 0.1706, 0.461], ["Nb", 0.7986, 0.164, 0.8994], ["O", 0.9861, 0.4375, 0.7043], ["Nb", 0.6654, 0.6453, 0.8021], ["O", 0.7743, 0.7685, 0.7973], ["O", 0.212, 0.446, 0.6852], ["Ga", 0.8319, 0.3936, 0.7022], ["O", 0.5007, 0.9565, 0.9024], ["O", 0.7079, 0.5792, 0.9754], ["O", 0.5833, 0.696, 0.6703], ["O", 0.9453, 0.5318, 0.3407], ["O", 0.8096, 0.9818, 0.2353], ["O", 0.9396, 0.7751, 0.3457], ["O", 0.3947, 0.742, 0.3039], ["O", 0.963, 0.9463, 0.6682], ["Ga", 0.399, 0.84, 0.9336], ["O", 0.1717, 0.6941, 0.3722], ["O", 0.5519, 0.4055, 0.0254], ["O", 0.5158, 0.6243, 0.8869], ["O", 0.3738, 0.1737, 0.5751], ["O", 0.1434, 0.411, 0.2217], ["O", 0.889, 0.4419, 0.142], ["O", 0.4538, 0.8383, 0.511], ["O", 0.261, 0.8755, 0.0094], ["Nb", 0.6152, 0.8985, 0.4998], ["Ga", 0.3816, 0.1145, 0.2035], ["Ga", 0.2837, 0.51, 0.5416], ["O", 0.3733, 0.1196, 0.3718], ["O", 0.9619, 0.2194, 0.2398], ["O", 0.9584, 0.5838, 0.9374], ["Nb", 0.514, 0.8059, 0.2178], ["O", 0.7406, 0.5241, 0.73], ["Nb", 0.3388, 0.2884, 0.7132], ["Nb", 0.9938, 0.3785, 0.2631], ["O", 0.4317, 0.1797, 0.059], ["O", 0.4729, 0.7621, 0.0568], ["O", 0.6134, 0.0464, 0.4525], ["O", 0.2601, 0.9293, 0.4087], ["O", 0.6393, 0.1629, 0.6588], ["O", 0.4673, 0.9612, 0.2046], ["Nb", 0.8842, 0.8135, 0.6706], ["Ga", 0.3021, 0.4361, 0.2314], ["O", 0.403, 0.3878, 0.5902], ["O", 0.7348, 0.0206, 0.8321], ["O", 0.1788, 0.2453, 0.7183], ["Ga", 0.4378, 0.7504, 0.6538], ["O", 0.2133, 0.277, 0.4828], ["O", 0.1912, 0.7934, 0.5969], ["O", 0.2368, 0.0843, 0.1499], ["O", 0.5674, 0.9419, 0.6661], ["O", 0.349, 0.8044, 0.7801], ["Ga", 0.8135, 0.8292, 0.2636], ["O", 0.198, 0.0299, 0.6322], ["O", 0.1993, 0.6405, 0.8388], ["O", 0.3422, 0.4552, 0.3911], ["O", 0.8339, 0.7158, 0.1426], ["O", 0.5889, 0.6336, 0.1827], ["O", 0.9493, 0.1135, 0.8411], ["Nb", 0.013, 0.6507, 0.4209], ["O", 0.5643, 0.2846, 0.4242], ["Nb", 0.0952, 0.3522, 0.5835], ["O", 0.1208, 0.9328, 0.8354], ["Nb", 0.0894, 0.0931, 0.7579], ["O", 0.6244, 0.1979, 0.8998], ["O", 0.1752, 0.1279, 0.8998], ["O", 0.1299, 0.4139, 0.9269], ["O", 0.4391, 0.1717, 0.7954], ["Nb", 0.6893, 0.2099, 0.5139], ["Nb", 0.4027, 0.2874, 0.4308], ["Nb", 0.4857, 0.2783, 0.9476], ["Nb", 0.0872, 0.5204, 0.8298], ["O", 0.773, 0.3365, 0.567], ["Ga", 0.9055, 0.0832, 0.169], ["O", 0.3715, 0.5324, 0.1222], ["O", 0.0205, 0.9994, 0.0843], ["O", 0.3759, 0.29, 0.2552], ["O", 0.9327, 0.6842, 0.5634], ["Nb", 0.8462, 0.5801, 0.0565], ["O", 0.3565, 0.6487, 0.5548], ["Nb", 0.5155, 0.573, 0.0541], ["O", 0.0067, 0.2008, 0.6204]]}, "notes_on_the_results": {"why_null": "Values of dielectric_dependent_pbe0_with_vibrations that aren't known to be sound are left out."}, "run_times": ["r²SCAN and HSE06 on the channel's crystal in our DFT code (4 atoms): 11 s on 16 vCPUs (Intel Xeon).", "melt and quench of the insulator on the channel with PET-MAD, 10 runs (286 atoms): 802 to 1,728 s each on 16 vCPUs (AMD EPYC, Intel Xeon).", "r²SCAN relaxation of the stack in our DFT code, 10 runs (376 atoms): 570 to 1,506 s each on 16 vCPUs (Intel Xeon).", "melt, quench and vibrations of the glass with PET-MAD, on its energy's gradient, 6 runs (96 atoms): 2,752 to 3,851 s each on 4 vCPUs (AMD EPYC).", "r²SCAN relaxation of the glass in our DFT code, 6 runs (96 atoms): 265 to 511 s each on 16 vCPUs (AMD EPYC, Intel Xeon).", "levels of the glass in our DFT code, once with HSE06 and twice with dielectric-dependent PBE0, 6 runs (96 atoms): 219 to 390 s each on 16 vCPUs (AMD EPYC, Intel Xeon)."]}